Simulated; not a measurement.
{"material": "amorphous La₀.₉Zn₀.₁O₁.₄₅ on Ga₂AsP", "family": "amorphous insulators on silicon, germanium and other cubic channels", "design": {"channel": "Ga2AsP", "host": "La", "guest": "Zn", "share": 0.1, "nitrogen": 0}, "what": "one cell of amorphous La₀.₉Zn₀.₁O₁.₄₅", "formula": "La34Zn4O55", "method": "Quenched from the melt with the learned potential PET-MAD, which also gave the vibrations, and relaxed with its cell in r²SCAN (our DFT code). The gap with vibrations is from one snapshot, so its difference from the gap at rest is noisy. A gap is at Γ. It passes over one filled level for every 20 anions, and up to as many empty ones that are spread over fewer than ten atoms. The optical permittivity is from r²SCAN in VASP.", "check_against_measurements": {"summary": "This method failed its check, against internal photoemission from one group on 12 channels and photoemission from seven groups on silicon. Between channels, a change in the insulator's conduction edge over the channel's valence edge was 0.68 eV off (root mean square), where 0.5 was allowed and predicting no change gives 0.70. A change of insulator was 0.69 eV off for electrons, against 0.64, and 0.87 for holes, against 0.92. Without silica, both were about twice as far off as predicting no change. Against internal photoemission, the conduction edges of insulators other than silica lay 0.5 eV too low on silicon, on average, and 0.5 eV too high on germanium. Barriers for holes were 0.7 eV too high on average, and Al₂O₃'s and HfO₂'s on silicon 0.9 to 2.3 eV too high. Nine of the alloy channels weren't compared, SiGe among them. The channel's gap, which the barrier for electrons subtracts, is unchecked, as are the density, the permittivity and the bonds.", "properties": {}}, "caveats": ["By our own rule, a cell is partly crystallised if its cations' strongest Bragg peak is over half a perfect crystal's. Glassy ones have 0.15 to 0.4 of it, and some lie between.", "The hybrid's gaps of these glasses can miss those of real films by about 2 eV either way. Silica's is 9.9 eV against a measured 8.9 (Afanas'ev and Stesmans, 2000)."], "quench_ps": 13.8, "partly_crystallised": false, "density_g_cm3": 5.739, "optical_permittivity_zz": 3.993, "gap_ev": {"r2scan": 3.336, "hse06": 4.336, "dielectric_dependent_pbe0": 5.074, "dielectric_dependent_pbe0_with_vibrations": 4.903}, "cations": {"La": {"anions_around": 5.882, "median_bond_angstrom": 2.441}, "Zn": {"anions_around": 4.0, "median_bond_angstrom": 1.967}}, "largest_force_left_ev_angstrom": 0.06, "structure_from_learned_potential": {"lattice_angstrom": [[11.893, 0.0, 0.0], [0.0, 11.893, 0.0], [0.0, 0.0, 11.893]], "sites_fractional": [["O", 0.9198, 0.8264, 0.1749], ["La", 0.5643, 0.6297, 0.1222], ["La", 0.6536, 0.0488, 0.4309], ["O", 0.3193, 0.0366, 0.9999], ["O", 0.6955, 0.4905, 0.453], ["Zn", 0.9517, 0.9919, 0.1643], ["O", 0.0139, 0.9376, 0.5549], ["O", 0.872, 0.6414, 0.3896], ["La", 0.9912, 0.8071, 0.6982], ["La", 0.4174, 0.8246, 0.3317], ["La", 0.1854, 0.9277, 0.8876], ["La", 0.8822, 0.6947, 0.0312], ["Zn", 0.4571, 0.1266, 0.0192], ["O", 0.8014, 0.8156, 0.6222], ["O", 0.4624, 0.2404, 0.8963], ["La", 0.7942, 0.4936, 0.2787], ["La", 0.706, 0.8108, 0.8148], ["La", 0.2959, 0.1724, 0.7749], ["O", 0.2242, 0.4237, 0.0183], ["O", 0.1571, 0.2914, 0.6983], ["O", 0.7978, 0.301, 0.3119], ["O", 0.8181, 0.1037, 0.5375], ["O", 0.9731, 0.4445, 0.8727], ["La", 0.7907, 0.6144, 0.5788], ["O", 0.5798, 0.0226, 0.9857], ["La", 0.0152, 0.1295, 0.6357], ["La", 0.9458, 0.1217, 0.9377], ["La", 0.4103, 0.3801, 0.0253], ["O", 0.2947, 0.5563, 0.7637], ["O", 0.6347, 0.114, 0.2369], ["Zn", 0.7864, 0.9845, 0.6438], ["O", 0.8978, 0.7863, 0.8653], ["La", 0.7817, 0.4287, 0.8407], ["La", 0.4977, 0.5316, 0.4637], ["O", 0.4982, 0.9414, 0.4517], ["La", 0.7555, 0.2322, 0.1296], ["O", 0.0029, 0.0248, 0.3131], ["O", 0.0966, 0.0833, 0.815], ["La", 0.9941, 0.2373, 0.3257], ["O", 0.7321, 0.8989, 0.3314], ["O", 0.4386, 0.5784, 0.984], ["O", 0.8541, 0.4476, 0.6596], ["O", 0.5783, 0.4156, 0.16], ["La", 0.494, 0.5845, 0.7696], ["La", 0.2527, 0.2929, 0.5047], ["O", 0.1655, 0.7569, 0.7814], ["O", 0.7779, 0.2482, 0.9342], ["O", 0.3955, 0.2189, 0.6266], ["O", 0.3973, 0.2181, 0.1449], ["O", 0.4995, 0.6471, 0.301], ["La", 0.0296, 0.429, 0.0675], ["O", 0.0027, 0.6384, 0.598], ["La", 0.06, 0.5787, 0.3991], ["La", 0.6851, 0.9285, 0.1458], ["O", 0.2651, 0.7893, 0.0157], ["O", 0.3439, 0.9739, 0.7796], ["O", 0.6003, 0.2371, 0.4722], ["O", 0.1919, 0.1067, 0.5685], ["O", 0.9724, 0.2417, 0.1141], ["O", 0.4459, 0.6787, 0.5962], ["O", 0.2642, 0.939, 0.2536], ["La", 0.1728, 0.9714, 0.4379], ["La", 0.7768, 0.3079, 0.5338], ["O", 0.1876, 0.4971, 0.5256], ["O", 0.5101, 0.7834, 0.8104], ["La", 0.5187, 0.2795, 0.2945], ["La", 0.2456, 0.6687, 0.6148], ["La", 0.2288, 0.6145, 0.9347], ["O", 0.1873, 0.1965, 0.3338], ["La", 0.6482, 0.1354, 0.8219], ["O", 0.5057, 0.829, 0.1524], ["O", 0.9914, 0.2966, 0.5167], ["O", 0.5225, 0.4542, 0.6372], ["La", 0.1288, 0.8075, 0.1657], ["O", 0.626, 0.9791, 0.6917], ["O", 0.9918, 0.4454, 0.2722], ["La", 0.4425, 0.8735, 0.972], ["O", 0.7034, 0.6143, 0.772], ["O", 0.8268, 0.0521, 0.0802], ["O", 0.0964, 0.7628, 0.3518], ["Zn", 0.5333, 0.2954, 0.6181], ["O", 0.0725, 0.6362, 0.0701], ["La", 0.0528, 0.445, 0.6846], ["O", 0.2912, 0.8342, 0.5114], ["O", 0.0804, 0.9897, 0.0573], ["La", 0.2268, 0.1065, 0.1622], ["O", 0.6797, 0.2874, 0.711], ["O", 0.8222, 0.5085, 0.0787], ["La", 0.4492, 0.8905, 0.64], ["O", 0.8445, 0.0456, 0.7868], ["O", 0.3975, 0.3794, 0.3985], ["La", 0.9051, 0.8483, 0.3885], ["O", 0.6906, 0.7604, 0.0198]]}, "structure_after_r2scan": {"lattice_angstrom": [[12.449, 0.173, -0.015], [0.173, 11.77, -0.266], [-0.015, -0.266, 11.59]], "sites_fractional": [["O", 0.9319, 0.817, 0.1752], ["La", 0.5881, 0.641, 0.1028], ["La", 0.6512, 0.0463, 0.4535], ["O", 0.3061, 0.0465, 0.9813], ["O", 0.7153, 0.4954, 0.4441], ["Zn", 0.9535, 0.9814, 0.1644], ["O", 0.0241, 0.936, 0.5492], ["O", 0.8775, 0.6498, 0.3872], ["La", 0.9916, 0.8134, 0.702], ["La", 0.4205, 0.8216, 0.3201], ["La", 0.1845, 0.927, 0.875], ["La", 0.8915, 0.6801, 0.0237], ["Zn", 0.44, 0.1297, 0.0158], ["O", 0.8089, 0.8253, 0.6249], ["O", 0.4578, 0.243, 0.8981], ["La", 0.8082, 0.4992, 0.275], ["La", 0.7141, 0.823, 0.8272], ["La", 0.2967, 0.1749, 0.7678], ["O", 0.2407, 0.4343, 0.0124], ["O", 0.1337, 0.2853, 0.7333], ["O", 0.8148, 0.3, 0.3078], ["O", 0.8232, 0.1096, 0.5575], ["O", 0.955, 0.4594, 0.8933], ["La", 0.7924, 0.6195, 0.587], ["O", 0.5671, 0.0302, 0.9925], ["La", 0.0205, 0.1316, 0.629], ["La", 0.9262, 0.1106, 0.9484], ["La", 0.4171, 0.3829, 0.043], ["O", 0.3244, 0.5642, 0.751], ["O", 0.6156, 0.1103, 0.2506], ["Zn", 0.7855, 0.9923, 0.6586], ["O", 0.8984, 0.7752, 0.8646], ["La", 0.7732, 0.4309, 0.8523], ["La", 0.5192, 0.5177, 0.4402], ["O", 0.4924, 0.9543, 0.4378], ["La", 0.7109, 0.239, 0.1505], ["O", 0.0198, 0.0246, 0.3101], ["O", 0.0411, 0.03, 0.7996], ["La", 0.9978, 0.2371, 0.3148], ["O", 0.7428, 0.9118, 0.3376], ["O", 0.46, 0.5686, 0.9743], ["O", 0.8478, 0.4415, 0.6667], ["O", 0.5556, 0.3563, 0.1901], ["La", 0.5106, 0.5916, 0.7596], ["La", 0.2427, 0.3058, 0.5079], ["O", 0.1673, 0.7472, 0.7675], ["O", 0.7694, 0.2502, 0.9515], ["O", 0.3921, 0.2471, 0.6316], ["O", 0.3691, 0.2147, 0.1421], ["O", 0.5179, 0.644, 0.2858], ["La", 0.0632, 0.4189, 0.0564], ["O", 0.9834, 0.632, 0.603], ["La", 0.0542, 0.5802, 0.4033], ["La", 0.6834, 0.9378, 0.151], ["O", 0.2691, 0.7907, 0.0051], ["O", 0.34, 0.9726, 0.7613], ["O", 0.5967, 0.2441, 0.473], ["O", 0.1992, 0.1132, 0.5785], ["O", 0.0456, 0.2255, 0.102], ["O", 0.4584, 0.6755, 0.5777], ["O", 0.2648, 0.9302, 0.2483], ["La", 0.1811, 0.9669, 0.4371], ["La", 0.7681, 0.312, 0.5323], ["O", 0.1707, 0.4963, 0.5383], ["O", 0.5217, 0.7949, 0.8094], ["La", 0.465, 0.2313, 0.3145], ["La", 0.2629, 0.6644, 0.6032], ["La", 0.2446, 0.6133, 0.922], ["O", 0.1938, 0.2008, 0.3389], ["La", 0.6357, 0.1412, 0.8285], ["O", 0.5144, 0.8332, 0.142], ["O", 0.9983, 0.3031, 0.5143], ["O", 0.5645, 0.4629, 0.6218], ["La", 0.1305, 0.8013, 0.1612], ["O", 0.6207, 0.9976, 0.6647], ["O", 0.9967, 0.447, 0.2556], ["La", 0.4358, 0.8818, 0.9686], ["O", 0.7084, 0.6196, 0.7819], ["O", 0.8296, 0.0658, 0.1112], ["O", 0.1027, 0.7565, 0.3564], ["Zn", 0.5327, 0.3046, 0.6257], ["O", 0.0834, 0.6307, 0.0564], ["La", 0.0338, 0.4457, 0.6887], ["O", 0.3038, 0.8313, 0.4998], ["O", 0.0757, 0.971, 0.0501], ["La", 0.2059, 0.1058, 0.1532], ["O", 0.6739, 0.2894, 0.7214], ["O", 0.7599, 0.5333, 0.0798], ["La", 0.4566, 0.8879, 0.6297], ["O", 0.797, 0.0185, 0.8267], ["O", 0.3845, 0.3878, 0.4071], ["La", 0.9113, 0.8543, 0.3899], ["O", 0.7121, 0.7743, 0.0229]]}, "run_times": ["r²SCAN and HSE06 on the channel's crystal in our DFT code (8 atoms): 49 s on 16 vCPUs (AMD EPYC).", "melt, quench and vibrations of the glass with PET-MAD, 6 runs (93 atoms): 1,707 to 2,538 s each on 4 vCPUs (AMD EPYC).", "r²SCAN relaxation of the glass in our DFT code, 6 runs (93 atoms): 210 to 1,555 s each on 16 vCPUs (AMD EPYC, Intel Xeon).", "levels of the glass in our DFT code, once with HSE06 and twice with dielectric-dependent PBE0, 6 runs (93 atoms): 296 to 939 s each on 16 vCPUs (AMD EPYC, Intel Xeon).", "melt and quench of the insulator on the channel with PET-MAD, 10 runs (215 atoms): 622 to 1,944 s each on 16 vCPUs (AMD EPYC, Intel Xeon).", "r²SCAN relaxation of the stack in our DFT code, 10 runs (215 atoms): 263 to 791 s each on 16 vCPUs (AMD EPYC, Intel Xeon)."]}